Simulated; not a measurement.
{"formula": "DySe", "space_group": "Fm-3m", "property": "surface energy and work function", "of": {"face": "(1 1 1)", "termination": "half a plane of Se, with Dy at 1.66 Å beneath it as cut"}, "method": {"name": "r²SCAN on a slab", "program": "our DFT code", "known_error": "In our r²SCAN tests, work functions were 0.2 eV too low on average and up to 0.7 (37 faces of 16 crystals), and five elements' mean surface energies within 21% of measurement; compounds' are untested."}, "notes": ["The surface stress is rough: in our test on one face of a metal, it went from 0.8 to 1.9 N/m with the mesh and the thickness.", "The cut leaves half of one plane on each side, and a face that ends in a whole plane can have very different values.", "The cut breaks 21.1 Dy–Se (2.87 Å) bonds per nm², for the two new faces together.", "The slab is bare and stoichiometric. A learned potential (PET-OMat) chose its cut and starting positions, from which r²SCAN relaxed it. A reconstruction may have been missed, and no other thickness was tried.", "The remaining notes are on the crystal's structure and ground state.", "Dy is calculated as trivalent, with its 4f electrons held in the core, so their moment and levels are left out. Its PAW file is pslibrary's, regenerated with an added f projector that was set by agreement with VASP."], "structure": {"cell": {"a": 5.732}, "sites": [["Dy", "4a", 0, 0, 0], ["Se", "4b", 0.5, 0.5, 0.5]], "relaxed_in": "r²SCAN", "starting_structure": "a calculated one from the Materials Project", "slab": {"atoms": 20, "thickness_A": 16.5, "surface_cell": {"a": 4.05, "b": 7.02, "gamma": 90.0}}}, "values": {"surface_energy_J_per_m2": 1.0, "work_function_eV": 4.35, "tensile_surface_stress_averaged_over_directions_N_per_m": 1.4, "outer_atoms_move_out_from_slab_middle_A": {"Se": -0.05}}, "ground_state": {"method": "r²SCAN", "program": "our DFT code", "energy_above_hull_meV_per_atom": 0, "magnetic_order_without_4f_moments": "none"}, "notes_on_the_results": {"notes": ["Another cut of this face gives 1.07 J/m², as the mean of its two sides."]}, "run_times": {"this_property": ["The learned potential PET-OMat, first guess at the structure, which DFT may not use (2 atoms): 15 s on 4 vCPUs (AMD EPYC).", "The learned potential PET-OMat, screening and relaxations of candidate slabs, 3 runs (at most 112 atoms): from 15 s (1 face) to 48 s (7 faces) on 16 vCPUs, summing to 85 s.", "Our DFT code, r²SCAN relaxation in a fixed cell (10 atoms, 81 k-points, cell with vacuum, 5 steps): 40 s on 4 vCPUs (Intel Xeon Platinum 8223CL).", "Our DFT code, r²SCAN relaxation in a fixed cell, 4 runs (cell with vacuum): from 11 s (10 atoms, 81 k-points, 5 steps) to 79 s (32 atoms, 35 k-points, 6 steps) on 16 vCPUs (AMD EPYC), summing to 2.6 min.", "Our DFT code, r²SCAN single point, 7 runs: from 20 s (10 atoms, 196 k-points, cell with vacuum) to 72 s (4 atoms, 2,240 k-points) on 4 vCPUs, summing to 4.8 min.", "Our DFT code, r²SCAN single point, 3 runs (cell with vacuum): from 31 s (16 atoms, 140 k-points) to 42 s (20 atoms, 112 k-points) on 16 vCPUs (AMD EPYC), summing to 1.9 min.", "Together these used 2.0 vCPU-hours.", "These runs were for 5 cuts of its faces together."]}}